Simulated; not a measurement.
{"formula": "NaIn", "space_group": "Fd-3m", "property": "surface energy and work function", "of": {"face": "(1 0 0)", "termination": "NaIn, with NaIn at 1.83 Å beneath it as cut"}, "method": {"name": "r²SCAN on a slab", "program": "dft", "known_error": "In our r²SCAN tests, work functions were 0.2 eV too low on average and up to 0.7 (37 faces of 16 crystals), and five elements' mean surface energies within 21% of measurement; compounds' are untested."}, "notes": ["The surface stress is rough: in our test on one face of a metal, it went from 0.8 to 1.9 N/m with the mesh and the thickness.", "The cut breaks 29.8 Na–In (3.17 to 3.66 Å), 7.5 In–In (3.17 Å) and 7.5 Na–Na (3.17 Å) bonds per nm², for the two new faces together.", "The slab is bare and stoichiometric. A learned potential (PET-OMat) chose its cut and starting positions, from which r²SCAN relaxed it. A reconstruction may have been missed, and no other thickness was tried."], "caution": "The crystal's structure or ground state is in some doubt; see the notes after the results.", "structure": {"origin_choice": 2, "cell": {"a": 7.322}, "sites": [["Na", "8a", 0.125, 0.125, 0.125], ["In", "8b", 0.375, 0.375, 0.375]], "relaxed_in": "r²SCAN", "starting_structure": "a measured one from the Crystallography Open Database", "slab": {"atoms": 16, "thickness_A": 14.6, "surface_cell": {"a": 5.18, "b": 5.18, "gamma": 90.0}}}, "values": {"surface_energy_J_per_m2": 0.53, "work_function_eV": 3.2, "tensile_surface_stress_averaged_over_directions_N_per_m": 1.1, "outer_atoms_move_out_from_slab_middle_A": {"Na": 0.59, "In": 0.02}}, "ground_state": {"method": "r²SCAN", "program": "dft", "energy_above_hull_meV_per_atom": 0, "magnetic_order": "none"}, "notes_on_the_results": {"notes": ["Another cut of this face gives 0.59 J/m².", "The remaining notes are on the crystal's structure and ground state.", "Learned potentials relaxed some other structures of this formula and put them higher, and DFT didn't calculate them, so one may still be lower."]}, "run_times": {"this_property": ["The learned potential PET-OMat, first guess at the structure, which DFT may not use (4 atoms): 7 s on 4 vCPUs (Intel Xeon).", "The learned potential PET-OMat, screening and relaxations of candidate slabs, 3 runs (at most 112 atoms): from 32 s (1 face) to 89 s (8 faces) on 16 vCPUs, summing to 2.7 min.", "r²SCAN relaxation in a fixed cell (16 atoms, 49 k-points, cell with vacuum, 5 steps): 14 s on 4 vCPUs (AMD EPYC).", "r²SCAN relaxation in a fixed cell, 3 runs (cell with vacuum): from 13 s (16 atoms, 49 k-points, 4 steps) to 40 s (32 atoms, 25 k-points, 5 steps) on 16 vCPUs (AMD EPYC), summing to 71 s.", "r²SCAN single point, 5 runs: from 15 s (16 atoms, 121 k-points, cell with vacuum) to 54 s (8 atoms, 1,152 k-points) on 4 vCPUs, summing to 2.8 min.", "r²SCAN single point, 3 runs (cell with vacuum): from 13 s (16 atoms, 121 k-points) to 54 s (32 atoms, 64 k-points) on 16 vCPUs (AMD EPYC), summing to 93 s.", "Together these used 99 vCPU-minutes.", "These runs were for 4 cuts of its faces together."]}}